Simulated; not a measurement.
{"formula": "Li4SrBr6", "space_group": "Cmcm", "property": "electric field gradients and quadrupole couplings", "method": {"name": "r²SCAN", "program": "dft", "known_error": "In our tests on 74 crystals, 83 quadrupole couplings of various elements lay typically 10% from the measured ones, and within 25% four times in five, though small ones can be far off."}, "notes": ["The gradients are for atoms at rest. Vzz is the tensor's principal value of largest size. A coupling is the size of eQVzz/h, for the isotope's tabulated quadrupole moment Q (Stone, IAEA, INDC(NDS)-0833, 2021). A site's number counts its element's sites in the structure's order.", "The remaining notes are on the crystal's structure and ground state.", "The gap of a halide in r²SCAN is typically 25 to 35% too narrow, by our tests."], "caution": "Some of these results are doubtful; see the notes after them.", "structure": {"cell": {"a": 4.057, "b": 12.987, "c": 19.857}, "sites": [["Li", "8f", 0, 0.0962, 0.1206], ["Li", "8f", 0, 0.362, 0.0383], ["Sr", "4c", 0, 0.8381, 0.25], ["Br", "4a", 0, 0, 0], ["Br", "4c", 0, 0.1644, 0.25], ["Br", "8f", 0, 0.2753, 0.584], ["Br", "8f", 0, 0.4499, 0.1571]], "relaxed_in": "r²SCAN", "starting_structure": "a calculated one from the Alexandria database"}, "values": {"sites": {"Li1": {"Vzz_1e21_V_per_m2": 0.028, "asymmetry": 0.91, "isotope": "7Li", "quadrupole_coupling_size_MHz": 0.027, "highest_NQR_line_MHz": 0.015}, "Li2": {"Vzz_1e21_V_per_m2": -0.061, "asymmetry": 0.23, "isotope": "7Li", "quadrupole_coupling_size_MHz": 0.059, "highest_NQR_line_MHz": 0.03}, "Sr": {"Vzz_1e21_V_per_m2": 3.09, "asymmetry": 0.73, "isotope": "87Sr", "quadrupole_coupling_size_MHz": 22.8, "highest_NQR_line_MHz": 3.63}, "Br1": {"Vzz_1e21_V_per_m2": -2.89, "asymmetry": 0.43, "Vzz_axis": "at 60° to its shortest bond (to Li)", "isotope": "79Br", "quadrupole_coupling_size_MHz": 21.5, "highest_NQR_line_MHz": 11.1}, "Br2": {"Vzz_1e21_V_per_m2": -5.02, "asymmetry": 0.35, "Vzz_axis": "along a", "isotope": "79Br", "quadrupole_coupling_size_MHz": 37.5, "highest_NQR_line_MHz": 19.1}, "Br3": {"Vzz_1e21_V_per_m2": -2.25, "asymmetry": 0.82, "Vzz_axis": "along b", "isotope": "79Br", "quadrupole_coupling_size_MHz": 16.8, "highest_NQR_line_MHz": 9.28}, "Br4": {"Vzz_1e21_V_per_m2": -6.67, "asymmetry": 0.08, "Vzz_axis": "at 19° to its shortest bond (to Li)", "isotope": "79Br", "quadrupole_coupling_size_MHz": 49.8, "highest_NQR_line_MHz": 24.9}}}, "ground_state": {"method": "r²SCAN", "program": "dft", "energy_above_hull_meV_per_atom": 17, "magnetic_order": "none"}, "notes_on_the_results": {"notes": ["By Löwdin's projections, Br1's p orbital along the axis of Vzz holds 1.92 electrons, and the two across it 1.91 each on average; Br2's p orbital along the axis of Vzz holds 1.85 electrons, and the two across it 1.84 each on average; Br4's p orbital along the axis of Vzz holds 1.89 electrons, and the two across it 1.84 each on average. These counts move charge from anions to cations, so they compare only between sites with like neighbours, and to about 0.03 electron. In our tests an imbalance of under 0.2 electron followed the gradient poorly.", "Where the asymmetry is near 1, Vzz's sign and axis say little."]}, "run_times": {"this_property": ["r²SCAN single point with electric field gradients (22 atoms, 80 k-points): 7 s on 16 vCPUs (AMD EPYC).", "r²SCAN single point (22 atoms, 80 k-points): 9 s on 16 vCPUs (AMD EPYC).", "Together these used 4.3 vCPU-minutes."]}}